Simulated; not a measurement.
{"formula": "Y5Ag4Au", "space_group": "P4/mmm", "property": "relaxed structure and formation energy", "method": {"name": "r²SCAN", "program": "dft", "known_error": "On alloys and other crystals with few anions or none in our tests, it missed measured formation enthalpies by 0.05 eV per atom and volumes by 1.5% on average. Its competing phases and elements may have used any of our builds. Put on one zero, their energies agreed within 0.13 meV per atom in nine of ten, but about one magnetic run in fifty ended in another state."}, "notes": ["A learned potential took the relaxation's first steps, and DFT finished it. No distortion of lower symmetry was looked for, except any that an order of spins or orbitals brings, so the crystal may be unstable against one.", "The values with spin–orbit coupling rest on a further run, with no atom moved. All the others leave it out.", "The hull is built from a list of measured and predicted phases of these elements, in the same method. Most of those were relaxed by a learned potential and then loosely by DFT, which in a few left the potential's cell as it was.", "In our tests the cohesive energies of 22 transition metals missed by 0.4 eV per atom on average, and a compound carries its elements' errors in proportion.", "The states at the Fermi level are averaged over about 0.1 eV.", "A label such as Y1 counts that element's sites, in the structure's order.", "The formation energy is relative to hcp Y (ferromagnetic in r²SCAN, unlike the real metal; the moments lower that metal by about 40 meV per Y atom), fcc Ag and fcc Au.", "Our list of phases has no other structure of this formula, so none was compared."], "values": {"formation_energy_eV_per_atom": -0.445, "energy_above_hull_meV_per_atom": 4, "cohesive_energy_eV_per_atom": 4.0, "band_gap_eV": 0.0, "states_at_fermi_level_per_eV_per_atom": 0.55, "unenhanced_sommerfeld_coefficient_mJ_per_K2_per_mol_of_atoms": 1.29, "density_g_per_cm3": 7.53, "volume_Å3_per_atom": 23.67, "magnetic_order": "none", "formation_energy_with_spin_orbit_eV_per_atom": -0.453, "band_gap_with_spin_orbit_eV": 0.0, "states_at_fermi_level_with_spin_orbit_per_eV_per_atom": 0.55, "dimensions_of_bonding": 3, "is_polar": false, "nearest_neighbours_Å": {"Y–Au": 3.1, "Y–Ag": 3.13}, "neighbours": {"Y1": "8 Ag at 3.14 Å and 6 Y (4 at 3.62 and 2 at 3.63 Å)", "Y2": "8 Ag (4 at 3.13 and 4 at 3.14 Å) and 6 Y (4 at 3.62, 1 at 3.63 and 1 at 3.64 Å)", "Y3": "4 Au at 3.10 Å, 4 Ag at 3.16 Å and 6 Y (1 at 3.50, 4 at 3.62 and 1 at 3.64 Å)", "Ag1": "8 Y at 3.14 Å and 6 Ag at 3.62 Å", "Ag2": "8 Y (4 at 3.13 and 4 at 3.16 Å), 1 Au at 3.60 Å and 5 Ag at 3.62 Å", "Au": "8 Y at 3.10 Å and 2 Ag at 3.60 Å"}, "shortest_distances_of_other_pairs_Å": {"Au–Au": 3.62}, "lowest_mixture_of_other_formulas": [{"formula": "YAg", "space_group": "Pm-3m", "share_of_atoms": 0.8, "formation_energy_eV_per_atom": -0.323, "structure_is_from": "the Materials Project"}, {"formula": "YAu", "space_group": "Cmcm", "share_of_atoms": 0.2, "formation_energy_eV_per_atom": -0.957, "structure_is_from": "the Materials Project"}], "energy_above_that_mixture_meV_per_atom": 4}, "structure": {"cell": {"a": 3.622, "c": 18.049}, "sites": [["Y", "1a", 0, 0, 0], ["Y", "2g", 0, 0, 0.2013], ["Y", "2g", 0, 0, 0.403], ["Ag", "2h", 0.5, 0.5, 0.1003], ["Ag", "2h", 0.5, 0.5, 0.3006], ["Au", "1d", 0.5, 0.5, 0.5]], "relaxed_in": "r²SCAN", "before_relaxation": {"source": "a calculated one from the Open Quantum Materials Database", "space_group": "P4/mmm", "cell": {"a": 3.625, "c": 18.141}, "sites": [["Y", "1a", 0, 0, 0], ["Y", "2g", 0, 0, 0.2011], ["Y", "2g", 0, 0, 0.4027], ["Ag", "2h", 0.5, 0.5, 0.1004], ["Ag", "2h", 0.5, 0.5, 0.3005], ["Au", "1d", 0.5, 0.5, 0.5]]}}, "notes_on_the_results": {"notes": ["The relaxed crystal is itself among the listed phases, one from OQMD.", "No lower state came from starting with parallel spins."]}, "run_times": {"relaxation_and_ground_state": ["The learned potential PET-MAD, first guess at the structure, which DFT may not use (10 atoms): 10 s on 4 vCPUs (Intel Xeon).", "r²SCAN single point, 5 runs (10 atoms): from 10 s (128 k-points, light settings) to 21 s (392 k-points) on 4 vCPUs (AMD EPYC), summing to 74 s.", "r²SCAN relaxation, 2 runs (10 atoms, 4 steps): 8 s (162 k-points) and 13 s (392 k-points) on 16 vCPUs (AMD EPYC).", "r²SCAN single point with band energies (10 atoms, 256 k-points, bands at 124 k-points): 10 s on 16 vCPUs (AMD EPYC).", "r²SCAN single point with density of states (10 atoms, 98 k-points, 784-point k-mesh for the density of states): 22 s on 4 vCPUs (AMD EPYC).", "r²SCAN+SOC single point with density of states (10 atoms, 98 k-points, 784-point k-mesh for the density of states): 21 s on 16 vCPUs (AMD EPYC).", "Together these used 21 vCPU-minutes."]}}